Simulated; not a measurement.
{"formula": "C8H16Ba2O14", "space_group": "P-1", "property": "relaxed structure and formation energy", "method": {"name": "r²SCAN+rVV10", "program": "dft", "known_error": "On molecular and organic crystals with hydrogen in our tests, none with a Hubbard U, it put 14 formation energies 0.1 eV per atom below their measured enthalpies, and made volumes 5% too small, on average. Its competing phases and elements may have used any of our builds. Put on one zero, their energies agreed within 0.13 meV per atom in nine of ten, but about one magnetic run in fifty ended in another state."}, "notes": ["The hull is built from a list of measured and predicted phases of these elements, in the same method. Most of those were relaxed by a learned potential and then loosely by DFT, which in a few left the potential's cell as it was.", "The formation energy leaves out zero-point energy, which matters with so much hydrogen.", "An organic compound can lie far above the hull and still keep, since its bonds change only over high barriers.", "The groups are judged by their atoms' distances, and leave out bonds to metals.", "A label such as H1 counts that element's sites, in the structure's order.", "The formation energy is relative to bcc Ba, H₂ molecules, graphite and O₂ molecules.", "Our list of phases has no other structure of this formula, so none was compared.", "The gap in r²SCAN+rVV10 is typically 20 to 30% too narrow, by our tests."], "structure": {"cell": {"a": 6.256, "b": 7.873, "c": 8.888, "alpha": 104.29, "beta": 103.46, "gamma": 106.18}, "sites": [["Ba", "2i", 0.1492, 0.2654, 0.4223], ["H", "2i", 0.1867, 0.7239, 0.9758], ["H", "2i", 0.1842, 0.145, 0.8334], ["H", "2i", 0.2215, 0.3791, 0.0557], ["H", "2i", 0.2353, 0.0638, 0.9746], ["H", "2i", 0.2734, 0.8965, 0.4221], ["H", "2i", 0.3704, 0.0398, 0.6004], ["H", "2i", 0.3884, 0.0173, 0.2026], ["H", "2i", 0.4497, 0.7764, 0.7615], ["C", "2i", 0.1107, 0.5715, 0.9376], ["C", "2i", 0.1605, 0.4967, 0.081], ["C", "2i", 0.1678, 0.4879, 0.7864], ["C", "2i", 0.3185, 0.6394, 0.2459], ["O", "2i", 0.1648, 0.027, 0.856], ["O", "2i", 0.1736, 0.5782, 0.6853], ["O", "2i", 0.1979, 0.334, 0.7606], ["O", "2i", 0.2232, 0.9589, 0.51], ["O", "2i", 0.3718, 0.8117, 0.2611], ["O", "2i", 0.3857, 0.1403, 0.2016], ["O", "2i", 0.3797, 0.5809, 0.3624]], "relaxed_in": "r²SCAN+rVV10", "before_relaxation": {"source": "a measured one from the Crystallography Open Database", "space_group": "P-1", "cell": {"a": 6.419, "b": 7.936, "c": 8.911, "alpha": 103.76, "beta": 104.14, "gamma": 106.94}, "sites": [["Ba", "2i", 0.1512, 0.2707, 0.4275], ["H", "2i", 0.1797, 0.7115, 0.9773], ["H", "2i", 0.181, 0.132, 0.845], ["H", "2i", 0.2078, 0.3883, 0.0529], ["H", "2i", 0.217, 0.063, 0.956], ["H", "2i", 0.261, 0.908, 0.435], ["H", "2i", 0.344, 0.015, 0.582], ["H", "2i", 0.387, 0.043, 0.207], ["H", "2i", 0.48, 0.791, 0.762], ["C", "2i", 0.1085, 0.572, 0.9377], ["C", "2i", 0.158, 0.4964, 0.082], ["C", "2i", 0.1631, 0.4895, 0.7873], ["C", "2i", 0.3188, 0.6393, 0.2469], ["O", "2i", 0.1544, 0.0255, 0.8532], ["O", "2i", 0.1647, 0.5782, 0.685], ["O", "2i", 0.198, 0.3399, 0.7649], ["O", "2i", 0.2177, 0.9589, 0.5083], ["O", "2i", 0.3721, 0.8102, 0.2631], ["O", "2i", 0.3826, 0.1457, 0.2104], ["O", "2i", 0.383, 0.5793, 0.3625]]}}, "values": {"formation_energy_eV_per_atom": -1.176, "energy_above_hull_meV_per_atom": 88, "cohesive_energy_eV_per_atom": 4.76, "band_gap_eV": 4.98, "gap_is_direct": true, "least_direct_gap_eV": 4.98, "density_g_per_cm3": 2.63, "volume_Å3_per_atom": 9.64, "magnetic_order": "none", "covalent_groups_of_non_metals_per_formula_unit": {"C8H4O8": 1, "H2O": 6}, "dimensions_of_bonding": 3, "is_polar": false, "nearest_neighbours_Å": {"H–O": 0.98, "H–C": 1.09, "C–O": 1.25, "Ba–O": 2.75}, "neighbours": {"Ba": "9 O at 2.75 to 2.89 Å", "H1 and H3": "1 C at 1.09 Å", "H2, H4, H7 and H8": "1 O at 0.98 Å, facing 1 O at 1.75 to 1.88 Å (O–H···O 162 to 177°)", "H5 and H6": "1 O at 0.98 to 0.99 Å, facing 1 O at 1.67 to 1.74 Å (O–H···O 173 to 174°)", "C1 and C2": "1 H at 1.09 Å and 3 C at 1.51 to 1.58 Å", "C3 and C4": "2 O at 1.25 to 1.28 Å (123 to 124° apart) and 1 C at 1.51 Å", "O1 and O6": "2 H at 0.98 Å (105 to 106° apart) and 1 Ba at 2.77 to 2.87 Å", "O2 and O7": "1 C at 1.26 to 1.28 Å and 2 Ba at 2.75 to 2.89 Å", "O3": "1 C at 1.25 Å and 1 Ba at 2.85 Å", "O4": "2 H at 0.98 and 0.99 Å (105° apart) and 2 Ba at 2.79 and 2.83 Å (Ba–O–Ba 115°)", "O5": "1 C at 1.27 Å"}, "lowest_mixture_of_other_formulas": [{"formula": "H2O", "space_group": "R-3", "share_of_atoms": 0.6, "formation_energy_eV_per_atom": -1.067, "structure_is_from": "the Materials Project"}, {"formula": "BaCO3", "space_group": "Pnma", "share_of_atoms": 0.25, "formation_energy_eV_per_atom": -2.494, "structure_is_from": "the Materials Project"}, {"formula": "C", "share_of_atoms": 0.15}], "energy_above_that_mixture_meV_per_atom": 88}, "measured": ["Measured at 100 K: a = 6.419 Å, b = 7.936 Å, c = 8.911 Å, α = 103.76°, β = 104.14° and γ = 106.94° (Chanthapally et al., Crystal Growth & Design, 2014; COD 4510497). The relaxed volume is 2.9% smaller. In the measured cell, the relaxed fractional coordinates put every atom but H within 0.09 Å of its measured place, and every H within 0.22 Å. A measured place of H is often rough, above all where it was found with X-rays, which hardly see H and put it too near the atom that it is bonded to.", "Measured: volume 9.93 Å³/atom (100 K, diffraction)."], "notes_on_the_results": {"notes": ["DFT reaches this structure both by itself and after a learned potential has taken the relaxation's first steps. No distortion of lower symmetry was looked for, except any that an order of spins or orbitals brings, so the crystal may be unstable against one.", "Through its 9 O, Ba shares edges with 3 Ba. That count leaves out C.", "No moments survive from a start with parallel spins.", "The band gap is direct, at the zone-boundary point k = (−0.5, 0.5, 0.5). Here k is in the reciprocal axes of the conventional cell."]}, "run_times": {"relaxation_and_ground_state": ["The learned potential PET-MAD, first guess at the structure, which DFT may not use (40 atoms): 16 s on 4 vCPUs (AMD EPYC).", "r²SCAN+rVV10 single point, 3 runs (40 atoms): from 15 s (36 k-points, spin-polarised) to 20 s (120 k-points) on 16 vCPUs (AMD EPYC), summing to 50 s.", "r²SCAN+rVV10 relaxation, 2 runs (40 atoms, 10 steps): 18 s (18 k-points) and 20 s (36 k-points) on 16 vCPUs (AMD EPYC).", "r²SCAN+rVV10 single point with band energies, 3 runs (40 atoms, 36 k-points): from 10 s (bands at 15 k-points) to 19 s (bands at 104 k-points) on 16 vCPUs (AMD EPYC), summing to 43 s.", "Together these used 36 vCPU-minutes."]}}